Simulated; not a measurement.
{"formula": "BaRuAs", "space_group": "P4/nmm", "property": "optical response and colour of a metal", "method": {"name": "r²SCAN+rVV10", "program": "dft", "known_error": "In our tests on 21 metals, its reflectance near 633 nm missed the measured one by 4 percentage points in the median, but by 19 to 28 in copper, TiN and AuAl₂, and in an earlier test by 38 in VN."}, "notes": ["The spectrum is that of independent particles, without local fields or spin–orbit coupling. The free electrons' damping isn't calculated, but taken as 0.1 eV. The transitions between bands are smeared by 0.1 eV, and their lifetimes, which would smooth peaks and dips, are left out.", "A reflectance is a flat surface's at normal incidence, and the colour is that of its mirror reflection in daylight. They and ε are means over polarisations. The film is free-standing and has that mean ε, and the sunlight is AM1.5G. The sphere is far smaller than the wavelength, and a value for a range is a mean over photon energy. The dip is the lowest clear local minimum from 390 to 750 nm, and its place is only rough.", "Local fields would change ε most for light polarised perpendicular to its layers.", "The lowest plasmon is taken as the first energy at which ε₁ rises through zero with an ε₂ under 2, or under 5 if that zero is sharp. The strongest peak of energy loss can lie far higher. Over 8 eV ε₁ often grazes zero, so the plasmon can be many eV wide, and another zero could have counted. Its energy hasn't been tested against measurement."], "values": {"unscreened_plasma_energy_of_free_electrons_eV": 2.29, "least_unscreened_plasma_energy_over_polarisations_eV": 1.84, "polarisation_of_plasmon_and_onset": "across c", "lowest_plasmon_eV": 10.24, "interband_onset_eV": null, "reflectance_percent": {"450 nm": 38, "550 nm": 32, "633 nm": 41, "650 nm": 43}, "permittivity_at_633_nm": {"ε1": 1.1, "ε2": 10}, "dip_in_reflectance": {"wavelength_nm": 560, "reflectance_percent": 32}, "interband_ε2": {"0.5 eV": 14, "0.75 eV": 17, "1 eV": 18, "1.25 eV": 14, "1.5 eV": 16, "2 eV": 9.7, "3 eV": 11, "5 eV": 6.4}, "colour_CIELAB": {"L*": 65, "a*": 7, "b*": -5, "C*": 9}, "sunlight_absorbed_by_an_opaque_piece_percent": 58, "daylight_through_a_10_nm_film_percent": 46, "width_of_hyperbolic_range_eV": 0.0, "absorption_of_a_small_sphere_in_water_um2_per_um3": {"400 to 700 nm": 19, "700 to 1350 nm": 7.5}, "mean_interband_ε2_from_800_to_2500_nm": 16}, "structure": {"origin_choice": 2, "cell": {"a": 4.18, "c": 9.796}, "sites": [["Ba", "2c", 0.25, 0.25, 0.2884], ["Ru", "2a", 0.75, 0.25, 0], ["As", "2c", 0.25, 0.25, 0.8728]], "relaxed_in": "r²SCAN+rVV10", "starting_structure": "a calculated one from the Alexandria database"}, "ground_state": {"method": "r²SCAN+rVV10", "program": "dft", "energy_above_hull_meV_per_atom": 150, "magnetic_order": "none"}, "notes_on_the_results": {"notes": ["The free electrons' plasma energy is 2.29 eV (2.5 across c and 1.8 along c). The plasmon is given for light polarised across c, where the crystal conducts best. That polarisation's ε₁ first rises through zero at 0.55 eV, but with an ε₂ of 12 that is too damped to count as a plasmon. The lowest zero that is sharp, or has little loss, is the plasmon at 10.24 eV. By axis, the lowest plasmons are: none under 8 eV (a zero at 0.55 eV is too damped) across c and 7.43 eV (a zero at 0.30 eV is too damped) along c.", "Up to 8 eV, the mean ε₂ of the transitions between bands has local peaks of 19 at 0.9 eV, 14 at 2.8 eV and 6.8 at 5.2 eV. For light polarised across c, the ε₂ of the transitions between bands is already over 1 at 0.3 eV, the lowest energy that is looked at, so no onset is given. A clear window, in which it stays under 1 just above the plasmon, is looked for only where the plasmon lies under 5 eV.", "At 633 nm, by axis, ε is 2.2 + 13i across c and −0.88 + 6.3i along c. Depending on the polarisation, it reflects 43% across c and 38% along c, a contrast of 5 points.", "Between 0.5 and 5 eV, a small sphere of it in water absorbs with its most prominent peak at 3.37 eV, where its cross-section for each volume is 38 μm² per μm³ and ε is −1.3 + 6.3i for the polarisation that absorbs most. By 5 eV that cross-section has risen further, to 59. The sphere's plasmon needs ε₁ near −3.5 and a small ε₂.", "From 5.97 eV to 7.42 eV, ε₁ is negative for one polarisation and positive for another, and that is the widest of several such stretches. But to count as hyperbolic it has to be larger in size than ε₂ in both, and no such range is 0.05 eV wide. Within that stretch it comes nearest at 6.88 eV, where ε is 1.3 + 3.5i across c and −1.4 + 3.2i along c."]}, "run_times": {"this_property": ["r²SCAN+rVV10 single point with independent-particle optics (6 atoms, 384 k-points, 192-point k-mesh for the optics, 109 bands, k·p interpolation between the k-points): 49 s on 4 vCPUs (Intel Xeon)."]}}